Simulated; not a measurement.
{"formula": "Cr2RhN", "space_group": "P-6m2", "property": "Bader charges", "method": {"name": "r²SCAN, with Bader's analysis of the density", "program": "our DFT code", "known_error": "In our tests on over 100 crystals, our DFT code's and VASP's mean charges of an element differed by 0.01 e in the median, and by about 0.3 e at most, in perchlorates, where our DFT code's match a calculation with all the electrons."}, "notes": ["A Bader charge is not an oxidation state: in a salt it's usually smaller, and in an alloy it also counts how the atoms share the space.", "Our own script averages the atoms' charges, and gives any maximum of the density on a bond between two like atoms of a non-metal or metalloid to those atoms.", "Electrons between the atoms, as in an electride, count as an atom's unless the density has a maximum there.", "The remaining notes are on the crystal's structure and ground state.", "A non-collinear magnetic order, of which none was calculated, may be lower.", "r²SCAN can give a metal moments that are too large, or that the real one lacks, and can choose the wrong order."], "caution": "The crystal's structure or ground state is in some doubt; see the notes after the results.", "values": {"mean_charges_e": {"Cr": 1.12, "Rh": -0.74, "N": -1.49}, "mean_basin_volumes_Å3": {"Cr": 9.2, "Rh": 17.0, "N": 9.3}}, "structure": {"cell": {"a": 2.763, "c": 6.767}, "sites": [["Cr", "2g", 0, 0, 0.3156], ["Rh", "1c", "1/3", "2/3", 0], ["N", "1f", "2/3", "1/3", 0.5]], "relaxed_in": "r²SCAN", "starting_structure": "a calculated one from the Alexandria database"}, "ground_state": {"method": "r²SCAN", "program": "our DFT code", "energy_above_hull_meV_per_atom": 92, "magnetic_order": "antiferromagnetic"}, "notes_on_the_results": {"notes": ["The remaining notes are on the crystal's structure and ground state.", "In its magnetic order, a distortion strains the crystal by up to 0.4% and shifts atoms by up to 0.05 Å, which is averaged out in the structure that is given."]}, "run_times": {"this_property": ["Our DFT code, r²SCAN single point with Bader charges (16 atoms, 1,440 k-points, spin-polarised): 2.8 min on 16 vCPUs (AMD EPYC)."]}}